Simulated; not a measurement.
{"formula": "CsAtCl6", "space_group": "R-3m", "property": "refractive index and optical absorption", "method": {"name": "r²SCAN+rVV10 by independent particles, moved to HSE06's gap, without excitons, local fields, phonons or spin–orbit coupling", "program": "dft", "known_error": "In our test on PbTe, whose gap spin–orbit coupling nearly closes, this method falsely made it a solar cell of 28% efficiency."}, "notes": ["If p, d or f levels of At form a band edge, spin–orbit coupling mixes them, which can shrink the spread between polarisations.", "The onsets rest on HSE06's gap, which is too narrow in such halides, and leave out excitons, which lower a real edge and so take back part of that error. In our tests on five, that gap lay from 1.5 eV under the measured edge of absorption to 0.3 above it.", "Coordinates of k are in the reciprocal axes of the conventional cell.", "The remaining notes are on the crystal's structure and ground state.", "Nearly all the compounds of At from which the hull is built are copies of like elements' compounds, so a missing competing phase is likelier than usual.", "Spin–orbit coupling, left out unless a result names it, is strong in At. In our r²SCAN tests it raised four astatides' formation energies by 0.2 eV per At atom, lowered KAtF₄'s by as much, and narrowed the astatides' gaps by up to 0.9 eV.", "The gap of a halide in r²SCAN+rVV10 is typically 25 to 35% too narrow, by our tests.", "With spin–orbit coupling a gap in r²SCAN+rVV10 is usually too narrow, so it needn't be nearer the real one than the gap without."], "caution": "Some of these results are doubtful; see the notes after them.", "values": {"refractive_index_at_long_wavelengths": 2.1, "electronic_permittivity": 4.43, "refractive_index_at_589_nm": 2.25, "refractive_index_at_589_nm_by_polarisation": {"across c": 2.22, "along c": 2.31}, "birefringence_at_long_wavelengths": 0.07, "birefringence_at_589_nm": 0.086, "abbe_number": 9.2, "onset_of_direct_absorption_at_1_per_μm_eV": 3.5, "onset_above_band_gap_eV": 0.04, "onset_of_direct_absorption_at_10_per_μm_eV": 3.55, "direct_absorption_at_589_nm_per_μm": 0, "efficiency_of_an_ideal_solar_cell_0.5_μm_thick_by_direct_absorption_percent": 1.2}, "structure": {"cell": {"a": 9.91, "c": 8.994}, "sites": [["Cs", "3a", 0, 0, 0], ["At", "3b", 0, 0, 0.5], ["Cl", "18h", 0.1194, 0.8806, 0.6679]], "relaxed_in": "r²SCAN+rVV10", "starting_structure": "a guess, made by putting other elements into another crystal's structure, with its cell estimated from like compounds, by learned potentials and a fit to DFT's volumes"}, "ground_state": {"method": "r²SCAN+rVV10", "program": "dft", "energy_above_hull_meV_per_atom": 0, "magnetic_order": "none"}, "notes_on_the_results": {"notes": ["Spin–orbit coupling takes much of HSE06's gap, so this spectrum, which lacks it, may be far from the real one.", "Every transition is moved up by 0.47 eV, which makes the least direct gap 3.50 eV, as in HSE06. The band gap in HSE06 is 3.46 eV, and without phonons nothing is absorbed between the two.", "The transition across r²SCAN+rVV10's least direct gap, at a point near k = (0.01, 0.04, 0.78), is allowed: its Kane energy 2|p|²/m is 3.35 eV, as a mean over polarisations (5.0 across c and 0.00 along c). That is summed over the 2 transitions within about 0.03 eV of the lowest.", "Some polarisation reaches 1 per μm at 3.50 eV, and at 3.59 eV all of them do, a spread of 0.08 eV. By axis, it is first reached at 3.50 eV across c and 3.59 eV along c.", "Up to 11 eV, the mean ε₂, smoothed by 0.1 eV, has peaks of 9.1 at 3.9 eV, 6.1 at 5.2 eV and 3.7 at 10.5 eV.", "Spin–orbit coupling, which is left out, narrows the least direct gap by 1.52 eV, and may move the onsets by as much. The absorption at 589 nm could then be much stronger. The Abbe number would be lower, with the edge so near to blue light. A solar cell's efficiency could be far from this one."]}, "run_times": {"this_property": ["HSE06 single point with band energies (8 atoms, 54 k-points, bands at 4 k-points): 14 s on 16 vCPUs (AMD EPYC).", "r²SCAN+rVV10 single point with independent-particle optics, 2 runs (8 atoms, 80 k-points): 18 s (1 k-point for the optics, 19 empty bands) and 2.5 min (45 empty bands, k·p interpolation between the k-points) on 4 vCPUs (Intel Xeon).", "Together these used 15 vCPU-minutes."]}}